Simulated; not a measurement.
{"formula": "LaNbSn3", "space_group": "P6_3/mmc", "property": "Mössbauer parameters", "of": {"nucleus": "119Sn"}, "method": {"name": "r²SCAN", "program": "dft", "known_error": "In our tests its isomer shifts missed 27 measured ones by 0.12 mm/s on average, and its splittings were typically a quarter off, and too large for tin(II)."}, "notes": ["The parameters are for atoms at rest. Velocities are for the γ ray of 23.87 keV. The splitting has the sign of eQVzz, for the excited level's tabulated quadrupole moment Q of −132 mb (Stone, IAEA, INDC(NDS)-0833, 2021).", "The isomer shift is against CaSnO₃ or SnO₂, from the density at the nucleus by a straight line that is fitted to the measured shifts of 27 sites. How well it ranks similar crystals hasn't been tested.", "Spin–orbit coupling is left out, which can move the gradients at and beside Sn. In our tests it moved some heavy elements' by next to nothing, and Bi's in Bi₂Se₃ by over half."], "values": {"sites": {"Sn": {"isomer_shift_mm_per_s": 1.93, "quadrupole_splitting_mm_per_s": -0.79, "Vzz_1e21_V_per_m2": 9.45, "asymmetry": 0.2, "Vzz_axis": "at right angles to c"}}}, "structure": {"cell": {"a": 7.021, "c": 6.086}, "sites": [["La", "2c", "1/3", "2/3", 0.25], ["Nb", "2a", 0, 0, 0], ["Sn", "6h", 0.8054, 0.6108, 0.25]], "relaxed_in": "r²SCAN", "starting_structure": "a calculated one from the Alexandria database"}, "ground_state": {"method": "r²SCAN", "program": "dft", "energy_above_hull_meV_per_atom": 62, "magnetic_order": "none"}, "notes_on_the_results": {"notes": ["By Löwdin's projections, Sn's valence shell holds 1.35 s and 2.77 p electrons, of which the p orbital along the axis of Vzz holds 0.88 electrons, and the two across it 0.95 each on average. These counts move charge from anions to cations, so they compare only between sites with like neighbours, and to about 0.03 electron. In our tests an imbalance of under 0.2 electron followed the gradient poorly. In a few test crystals an s electron was worth about +3.6 mm/s of shift, and a p electron −0.4."]}, "run_times": {"this_property": ["r²SCAN single point with electric field gradients (10 atoms, 2,016 k-points): 16 s on 16 vCPUs (AMD EPYC).", "r²SCAN single point with electric field gradients (10 atoms, 891 k-points): 27 s on 4 vCPUs (AMD EPYC).", "r²SCAN single point (10 atoms, 392 k-points): 18 s on 4 vCPUs (AMD EPYC).", "Together these used 7.3 vCPU-minutes."]}}